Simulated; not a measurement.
{"material": "amorphous SiO₂/largely crystalline HfO₂ with an oxide layer of 75% Ce and 25% Ga", "family": "dipole layers between amorphous silica and largely crystalline hafnia", "design": {"dopant": "Ce", "codopant": "Ga", "share": 25}, "added_cations_1e14_per_cm2": {"Ce": 5.44, "Ga": 1.81}, "method": "Learned potentials made this structure. NEP89 quenched the two films, and PET-MAD relaxed them, and then, with every mass set to 25 u, melted the middle of the stack at 5000 K, held it at 3200 K for 4.5 ps, cooled it to 1400 K in 9 ps and then to 100 K, and relaxed it. r²SCAN at 500 eV (PAW, Γ point, dipole correction) then relaxed it for up to 12 steps, towards 0.12 eV/Å. Atoms tagged 0 stayed where the potentials put them, and those tagged 2 moved as one body. The undoped stacks' and crystalline oxides' values were calculated beforehand in the DFT code, with the same PAW files. A threshold shift is the vacuum step of a blank, which is the same stack with a layer of HfO₂, less this stack's.", "check_against_measurements": "This method missed its check: for six elements, differences between mean shifts were 0.32 V off, where 0.25 was allowed and predicting no change gives 0.44. That supports a large change's direction, and not its size. The other quantities are unchecked. No measured shift was compared for Ce. No measured shift was compared for Ga.", "limits": "There is no silicon channel, gate metal or fixed charge, and the layer was put at the interface by hand. The potentials have no explicit long-range electrostatics. PET-MAD's energies favour large dipoles more than r²SCAN's do, so it probably exaggerates differences between layers. The slab's free faces can set its gap. The melt's height is fixed by an assumed volume for each oxide, which the added thickness mostly repeats.", "note": "This is one small glass. Its step scatters from glass to glass by 0.6 to 1.2 V, depending on the layer, so only the mean of many is a prediction. A state's shares are as the DFT code divides it among the atoms, and another division would give other shares.", "zero_of_the_shifts": "The blank only adds HfO₂ to HfO₂, which should shift nothing, yet its vacuum step lies 0.26 ± 0.05 V from that of the stack with no layer, for an unknown cause. So the zero of these shifts is unsure by about that much, and those from the blank were mostly more negative than the measured ones.", "threshold_shift_of_all_cells_V": {"mean": -0.463, "standard_error": 0.065, "cells": 123, "mean_from_the_stack_with_no_layer": -0.201}, "r2SCAN": {"vacuum_step_hafnia_less_silica_eV": -2.169, "slab_gap_eV": 1.488, "highest_filled_state_shares": {"Si": 0.02, "O": 0.93, "Hf": 0.0, "Ce": 0.04, "Ga": 0.01}, "lowest_empty_state_shares": {"Si": 0.0, "O": 0.04, "Hf": 0.0, "Ce": 0.96, "Ga": 0.0}, "threshold_shift_V": 0.147, "largest_force_left_eV_per_angstrom": 0.99, "dopants": {"Ce": {"effective_coordination_number": 4.79, "oxygen_bond_angstrom": 2.217, "share_of_its_oxygens_on_Si": 0.54, "share_of_its_oxygens_on_Hf": 0.5}, "Ga": {"effective_coordination_number": 3.91, "oxygen_bond_angstrom": 1.841, "share_of_its_oxygens_on_Si": 0.75, "share_of_its_oxygens_on_Hf": 0.25}}, "Si_O_Si_bridges": 37, "oxygens_on_one_Si": 22, "O_O_bonds": 0}, "structure_from_the_learned_potentials": {"cell_angstrom": [10.5, 10.5, 30.0], "elements": "Si O Si O Si O Si Si O O O Si O Si O O O Si O O O O Si O Si O O O O Si O O O O O O Si Si Si Si Si O O O O O Si O O O O O O O O O Si O O O Si Si O O O Si O Si O O Si Si O O Hf Hf O O Hf O Hf O O O O Hf Hf O Hf O Hf O O Hf O O O O O Hf O Hf O O O O Hf O O O O Hf O O Hf O O Hf Hf O O Hf O Hf Hf O Hf O O O Hf O O O Hf O O O O O O Hf Hf O O O O O O Ce Ce O Ce O O Ce Ga O Ga Ce O O O Ce O O O", "tags": "01010000111111011111110110011001001011101000011110000010000101001101001012122112212112211222111221112121111122121111221112221212122122122212122211111111111111111111111", "positions_angstrom": [[3.743, 9.258, 7.588], [4.549, 4.108, 11.144], [0.996, 9.025, 6.747], [9.117, 1.309, 13.274], [5.669, 6.847, 7.754], [3.729, 0.395, 7.802], [1.188, 6.043, 6.427], [9.689, 3.949, 6.196], [9.145, 7.809, 16.051], [1.3, 8.049, 10.895], [0.625, 7.129, 14.135], [10.478, 0.821, 9.93], [10.431, 5.505, 16.295], [1.171, 3.376, 10.922], [6.398, 7.084, 9.18], [7.725, 7.581, 11.224], [3.821, 2.7, 13.386], [6.885, 8.87, 11.723], [0.047, 2.2, 10.843], [1.451, 0.112, 10.036], [5.498, 8.525, 12.448], [2.846, 9.091, 12.908], [3.985, 4.706, 6.549], [0.005, 9.662, 13.161], [5.145, 2.591, 14.278], [5.349, 4.508, 5.623], [6.988, 3.467, 7.457], [9.445, 10.441, 10.817], [6.568, 9.882, 10.5], [10.188, 5.199, 8.862], [9.614, 4.097, 7.823], [4.423, 8.608, 14.885], [8.946, 6.193, 9.146], [3.477, 3.138, 6.787], [0.373, 4.578, 10.165], [4.702, 2.614, 8.869], [6.322, 4.432, 16.021], [2.52, 7.006, 17.179], [4.189, 2.729, 10.384], [4.295, 1.884, 7.484], [6.534, 0.977, 10.309], [2.595, 9.152, 6.439], [4.532, 5.652, 7.799], [8.241, 4.316, 5.491], [0.747, 9.041, 8.358], [2.539, 2.746, 10.298], [9.296, 10.39, 12.45], [5.333, 4.242, 14.715], [3.669, 8.09, 17.485], [8.18, 1.117, 6.452], [0.695, 7.567, 6.08], [9.844, 1.242, 8.462], [0.072, 10.287, 6.259], [0.232, 5.026, 5.61], [7.302, 3.142, 16.177], [2.716, 5.594, 6.024], [6.854, 4.629, 6.305], [5.634, 1.477, 6.672], [7.288, 1.22, 8.863], [5.041, 1.42, 10.888], [9.772, 1.103, 6.81], [0.046, 7.056, 15.637], [5.046, 8.304, 7.252], [3.22, 8.6, 8.981], [7.548, 5.0, 10.97], [7.618, 6.392, 10.117], [6.85, 6.189, 6.815], [1.728, 9.003, 9.678], [0.929, 5.877, 8.038], [10.278, 2.436, 6.012], [4.154, 8.289, 13.316], [7.044, 1.832, 7.367], [1.446, 4.007, 12.372], [3.142, 3.086, 22.497], [5.633, 1.41, 19.108], [1.893, 6.578, 24.083], [5.996, 4.833, 24.507], [4.657, 1.883, 15.662], [2.968, 10.107, 20.292], [0.747, 4.829, 24.509], [1.894, 3.08, 24.083], [1.811, 1.382, 20.22], [8.392, 3.08, 22.497], [6.82, 3.104, 18.979], [9.508, 3.495, 18.62], [9.805, 8.328, 22.979], [7.144, 3.081, 24.084], [1.761, 6.588, 18.67], [2.869, 3.088, 20.395], [0.749, 8.329, 24.503], [4.556, 8.332, 22.979], [5.671, 10.082, 22.693], [1.745, 4.887, 20.639], [5.66, 4.757, 19.274], [9.808, 2.028, 16.327], [0.749, 1.331, 24.506], [8.39, 6.584, 22.496], [9.543, 1.414, 20.773], [1.153, 7.813, 16.665], [5.395, 8.105, 18.925], [3.19, 4.834, 24.455], [8.188, 6.67, 20.338], [0.419, 6.577, 22.693], [7.121, 4.923, 20.684], [4.275, 8.318, 20.81], [7.481, 5.574, 16.001], [8.42, 10.115, 20.394], [9.597, 8.344, 20.83], [0.421, 3.081, 22.693], [3.14, 10.08, 22.495], [2.8, 5.604, 16.438], [9.806, 4.829, 22.98], [4.265, 1.339, 20.844], [4.234, 3.0, 18.858], [9.204, 3.927, 16.053], [5.288, 4.618, 17.22], [8.441, 1.334, 24.455], [1.892, 10.079, 24.08], [0.391, 8.406, 19.053], [1.751, 8.328, 20.567], [6.944, 6.432, 18.646], [9.806, 1.331, 22.979], [5.998, 1.331, 24.508], [7.142, 6.582, 24.082], [8.315, 3.103, 20.332], [3.191, 8.331, 24.454], [2.935, 6.597, 20.472], [3.19, 1.332, 24.448], [7.07, 1.092, 20.421], [8.438, 4.832, 24.452], [4.556, 4.832, 22.98], [9.604, 4.841, 20.814], [8.441, 8.331, 24.455], [8.39, 10.082, 22.498], [0.325, 4.968, 19.156], [5.67, 3.081, 22.694], [3.141, 6.581, 22.496], [5.999, 8.334, 24.506], [1.678, 3.516, 18.536], [0.417, 10.08, 22.693], [4.391, 6.375, 19.116], [4.558, 1.331, 22.977], [7.144, 10.081, 24.084], [5.67, 6.583, 22.692], [9.061, 3.988, 14.129], [6.373, 8.45, 17.184], [7.889, 9.626, 12.748], [4.549, 10.084, 18.913], [4.312, 4.697, 20.883], [7.929, 0.993, 15.214], [8.328, 3.361, 12.28], [7.086, 8.505, 20.145], [0.564, 1.379, 18.242], [6.53, 10.182, 14.971], [2.208, 1.616, 16.883], [4.865, 10.02, 16.299], [7.649, 7.192, 16.881], [3.837, 6.686, 13.176], [1.179, 8.367, 12.76], [3.201, 3.423, 16.766], [1.689, 9.924, 18.63], [9.561, 9.943, 18.728], [6.383, 0.717, 17.419], [3.418, 4.74, 12.832], [7.53, 1.909, 11.182], [9.639, 6.672, 18.882], [6.589, 2.207, 13.712]]}, "structure_after_r2SCAN": {"cell_angstrom": [10.5, 10.5, 30.0], "elements": "Si O Si O Si O Si Si O O O Si O Si O O O Si O O O O Si O Si O O O O Si O O O O O O Si Si Si Si Si O O O O O Si O O O O O O O O O Si O O O Si Si O O O Si O Si O O Si Si O O Hf Hf O O Hf O Hf O O O O Hf Hf O Hf O Hf O O Hf O O O O O Hf O Hf O O O O Hf O O O O Hf O O Hf O O Hf Hf O O Hf O Hf Hf O Hf O O O Hf O O O Hf O O O O O O Hf Hf O O O O O O Ce Ce O Ce O O Ce Ga O Ga Ce O O O Ce O O O", "tags": "01010000111111011111110110011001001011101000011110000010000101001101001012122112212112211222111221112121111122121111221112221212122122122212122211111111111111111111111", "positions_angstrom": [[3.743, 9.258, 7.588], [4.646, 4.567, 10.834], [0.996, 9.025, 6.747], [9.296, 1.612, 13.293], [5.669, 6.847, 7.754], [3.729, 0.395, 7.802], [1.188, 6.043, 6.427], [9.689, 3.949, 6.196], [9.964, 8.735, 16.086], [1.466, 8.201, 10.966], [1.206, 7.701, 14.126], [10.557, 0.915, 9.916], [11.203, 6.342, 16.383], [1.322, 3.485, 10.937], [6.398, 7.084, 9.18], [7.961, 7.974, 10.982], [4.241, 4.028, 13.603], [7.272, 9.129, 11.875], [0.265, 2.282, 10.818], [1.528, 0.194, 9.943], [5.971, 8.604, 12.659], [3.342, 9.392, 12.635], [3.985, 4.706, 6.549], [0.492, 10.208, 13.1], [5.744, 3.783, 14.182], [5.349, 4.508, 5.623], [6.988, 3.467, 7.457], [9.569, 10.617, 10.912], [6.768, 10.341, 10.949], [10.188, 5.199, 8.862], [9.614, 4.097, 7.823], [4.671, 9.248, 14.856], [8.946, 6.193, 9.146], [3.477, 3.138, 6.787], [0.378, 4.633, 10.201], [4.702, 2.614, 8.869], [7.146, 5.488, 15.879], [3.349, 7.993, 17.06], [4.38, 3.044, 10.362], [4.295, 1.884, 7.484], [6.79, 1.351, 10.433], [2.595, 9.152, 6.439], [4.532, 5.652, 7.799], [8.241, 4.316, 5.491], [0.747, 9.041, 8.358], [2.731, 2.939, 10.385], [9.6, 10.67, 12.563], [6.21, 5.334, 14.577], [4.439, 9.114, 17.435], [8.18, 1.117, 6.452], [0.695, 7.567, 6.08], [9.844, 1.242, 8.462], [0.072, 10.287, 6.259], [0.232, 5.026, 5.61], [8.059, 4.15, 16.096], [2.716, 5.594, 6.024], [6.854, 4.629, 6.305], [5.634, 1.477, 6.672], [7.288, 1.22, 8.863], [5.381, 1.97, 11.083], [9.772, 1.103, 6.81], [0.782, 7.87, 15.672], [5.046, 8.304, 7.252], [3.22, 8.6, 8.981], [7.607, 5.389, 11.17], [7.689, 6.629, 10.12], [6.85, 6.189, 6.815], [1.765, 9.078, 9.648], [0.929, 5.877, 8.038], [10.278, 2.436, 6.012], [4.53, 8.647, 13.364], [7.044, 1.832, 7.367], [1.579, 4.205, 12.341], [4.06, 4.121, 22.363], [6.508, 2.434, 18.919], [2.811, 7.613, 23.95], [6.914, 5.867, 24.374], [5.472, 3.008, 15.611], [3.85, 11.146, 20.153], [1.665, 5.864, 24.376], [2.812, 4.115, 23.95], [2.72, 2.405, 20.102], [9.309, 4.114, 22.364], [7.705, 4.126, 18.852], [10.432, 4.411, 18.581], [10.723, 9.363, 22.846], [8.061, 4.115, 23.95], [2.656, 7.583, 18.557], [3.772, 4.11, 20.249], [1.667, 9.364, 24.37], [5.474, 9.367, 22.845], [6.588, 11.117, 22.56], [2.645, 5.91, 20.506], [6.556, 5.79, 19.133], [10.478, 2.902, 16.302], [1.667, 2.365, 24.373], [9.308, 7.618, 22.363], [10.429, 2.419, 20.666], [1.956, 8.726, 16.532], [6.311, 9.18, 18.825], [4.108, 5.868, 24.322], [9.108, 7.68, 20.206], [1.337, 7.612, 22.56], [8.022, 5.958, 20.539], [5.181, 9.38, 20.682], [8.354, 6.565, 15.8], [9.325, 11.144, 20.274], [10.508, 9.386, 20.704], [1.339, 4.115, 22.559], [4.058, 11.114, 22.362], [3.64, 6.62, 16.298], [10.724, 5.863, 22.847], [5.196, 2.377, 20.688], [5.125, 4.022, 18.683], [9.979, 4.768, 15.85], [6.148, 5.73, 17.094], [9.358, 2.369, 24.321], [2.81, 11.114, 23.947], [1.282, 9.431, 18.942], [2.66, 9.351, 20.434], [7.871, 7.459, 18.492], [10.724, 2.366, 22.846], [6.916, 2.365, 24.375], [8.06, 7.616, 23.949], [9.201, 4.113, 20.21], [4.109, 9.365, 24.32], [3.838, 7.624, 20.341], [4.108, 2.367, 24.315], [7.955, 2.084, 20.21], [9.355, 5.866, 24.318], [5.474, 5.866, 22.846], [10.5, 5.866, 20.688], [9.359, 9.366, 24.322], [9.308, 11.117, 22.364], [1.211, 5.955, 19.014], [6.588, 4.116, 22.561], [4.059, 7.616, 22.363], [6.917, 9.368, 24.372], [2.583, 4.526, 18.405], [1.335, 11.114, 22.56], [5.334, 7.448, 19.023], [5.476, 2.365, 22.844], [8.062, 11.116, 23.951], [6.588, 7.617, 22.558], [9.72, 4.525, 13.985], [7.077, 9.419, 16.975], [8.39, 9.656, 12.921], [5.413, 11.12, 18.742], [5.218, 5.715, 20.738], [8.347, 1.935, 15.294], [8.707, 3.818, 12.164], [7.992, 9.526, 20.007], [1.384, 2.382, 18.084], [6.851, 11.109, 14.757], [2.931, 2.665, 16.673], [5.36, 10.832, 16.069], [8.393, 8.161, 16.749], [4.097, 7.056, 13.392], [1.61, 8.87, 12.706], [4.008, 4.482, 16.623], [2.568, 10.95, 18.49], [10.45, 10.972, 18.598], [7.257, 1.671, 17.216], [3.384, 5.497, 12.278], [7.933, 2.369, 10.966], [10.574, 7.687, 18.801], [7.047, 3.116, 13.526]]}, "run_times": ["melt and quench of 2 cells with the learned potential PET-MAD, 64 runs (167 atoms): 2,063 to 5,001 s each on 4 vCPUs (AMD EPYC, Intel Xeon).", "r²SCAN relaxation, 128 runs (167 atoms): 434 to 13,799 s each on 16 vCPUs (AMD EPYC, Intel Xeon).", "HSE06 single point, 4 runs (167 atoms): 563 to 1,136 s each on 16 vCPUs (AMD EPYC, Intel Xeon)."]}